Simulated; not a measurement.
{"formula": "V4Mo3Fe", "space_group": "P4/mmm", "property": "altermagnetism and spin splitting", "method": {"name": "r²SCAN", "program": "dft", "known_error": "Its classing of a given order agreed with a second analysis for all 137 antiferromagnets in our tests, so it is as sure as the calculated order and structure."}, "notes": ["The remaining notes are on the crystal's structure and ground state.", "r²SCAN puts the magnetic metals Cr, Fe and Co too low in energy beside many of their compounds, so one that has been made can seem unstable, most of all where that element is among its competing phases.", "r²SCAN can give a metal moments that are too large, or that the real one lacks, and can choose the wrong order."], "caution": "The crystal's structure or ground state is in some doubt; see the notes after the results.", "structure": {"cell": {"a": 3.042, "c": 12.054}, "sites": [["V", "2g", 0, 0, 0.1278], ["V", "2g", 0, 0, 0.3798], ["Mo", "1c", 0.5, 0.5, 0], ["Mo", "2h", 0.5, 0.5, 0.2552], ["Fe", "1d", 0.5, 0.5, 0.5]], "relaxed_in": "r²SCAN", "starting_structure": "a calculated one from the Alexandria database"}, "values": {"is_altermagnet": false, "largest_spin_moment_within_a_sphere_μB": 2.47}, "ground_state": {"method": "r²SCAN", "program": "dft", "energy_above_hull_meV_per_atom": 23, "magnetic_order": "antiferromagnetic", "kind_of_order_is_decided_in_this_method": false}, "notes_on_the_results": {"notes": ["In the calculated order, spins are opposed in all of the Fe–V2 pairs at 2.59 Å and in none of the V2–V2 pairs at 2.90 Å. An element's sites are numbered as they come in the structure. The real crystal's pattern can be another.", "It isn't an altermagnet, since a translation takes one spin's atoms to the other's, which makes the two spins' bands the same at every k-point. None of the orders that were searched is one.", "The remaining notes are on the crystal's structure and ground state.", "The magnetic order is undecided, since the lowest states are too close to rank with confidence."]}}